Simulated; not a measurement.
{"formula": "Ca4OCl6", "space_group": "P6_3mc", "property": "band gap under pressure", "method": {"name": "r²SCAN, from cells of slightly less and more volume with the shape and atoms relaxed, at 0 K", "program": "dft", "known_error": "In our tests of r²SCAN on nine mostly stiff crystals without moments, the gap's dE/d ln V was on average 1.0 eV from the measured one and its dE/dP 7 meV per GPa, though a soft crystal's error per GPa can be many times that."}, "notes": ["The remaining notes are on the crystal's structure and ground state.", "The gap of a halide in r²SCAN is typically 25 to 35% too narrow, by our tests."], "caution": "Some of these results are doubtful; see the notes after them.", "structure": {"cell": {"a": 9.055, "c": 6.849}, "sites": [["Ca", "2b", "1/3", "2/3", 0], ["Ca", "6c", 0.1985, 0.8015, 0.4267], ["O", "2b", "1/3", "2/3", 0.3209], ["Cl", "6c", 0.1372, 0.8628, 0.0425], ["Cl", "6c", 0.4635, 0.5365, 0.7178]], "relaxed_in": "r²SCAN", "starting_structure": "a calculated one from the Materials Project"}, "values": {"gap_slope_with_pressure_meV_per_GPa": null, "gap_slope_with_log_volume_eV": null, "least_direct_gap_slope_with_log_volume_eV": null, "hydrostatic_bulk_modulus_GPa": 44.7}, "ground_state": {"method": "r²SCAN", "program": "dft", "energy_above_hull_meV_per_atom": 0, "band_gap_eV": 6.11, "magnetic_order": "none"}, "notes_on_the_results": {"notes": ["With 2% less and more volume (steps of 0.02 in ln V), and the shape and atoms relaxed, the pressure changes by +0.94 and −0.84 GPa, which is a bulk modulus of 44.7 GPa. Each 1% of volume changes a by 0.34% and c by 0.33%.", "The r²SCAN gap changes by +14 meV when squeezed and by −90 meV when stretched. Those make no single slope. The squeezed side alone gives a dE/d ln V of −0.70 eV and the stretched side −4.51, and neither counts as a result.", "The least direct gap changes by −1 meV when squeezed and by −64 meV when stretched. Those make no single slope. The squeezed side alone gives a dE/d ln V of 0.05 eV and the stretched side −3.19, and neither counts as a result."]}, "run_times": {"this_property": ["r²SCAN relaxation in a fixed cell, 5 runs (22 atoms, 96 k-points): from 14 s (2 steps) to 23 s (3 steps) on 16 vCPUs (AMD EPYC), summing to 99 s.", "r²SCAN single point with band energies, 3 runs (22 atoms, 36 k-points): from 18 s to 22 s (both of those: bands at 29 k-points) on 16 vCPUs (AMD EPYC), summing to 59 s.", "Together these used 42 vCPU-minutes."]}}